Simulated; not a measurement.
{"formula": "CaCu6O8", "space_group": "Fm-3m", "property": "orbital make-up of the electronic states", "method": {"name": "r²SCAN, with Löwdin's projections of the states", "program": "our DFT code", "known_error": "In our tests on 61 crystals, our DFT code and VASP agreed within 0.05 eV on a centre and 1 point on a share nine times in ten, but another choice of orbitals often changes a share by 10 to 60% of itself, and typically moves a centre by 0.1 eV, or by 0.3 for an early metal's d and 0.7 for a metal's p."}, "notes": ["Our DFT code projects the states on free atoms' orbitals, made orthogonal by Löwdin's method, and our own script averages over energy, so counts and shares are approximate.", "A shell's centre is the mean energy of the middle 80% of its filled states, over all its element's atoms, and its marks are the means around their 10% and 90% points. Its count includes its share of the bonds, so a formally empty shell has one too.", "What a shell has below the lowest energy that is counted, as in the 2s bands of N, O and F, is left out, so its count can be short.", "Energies are from the Fermi level, and states are counted down to −12 eV. A shell may have gaps between its marks, so its centre is a mean and needn't be a level. Weight in a distant band can pull a mark far out, and the centre too.", "Densities of states are of both spins, and are converged to about 5%, except beside narrow peaks and in dips. Those at the Fermi level are averaged over about 0.1 eV, so beside a steep edge they take in its tail.", "The rest of the states lies in shells that aren't named, such as most elements' outer s, or in no orbital, as between the atoms. Most metals' empty p shells aren't projected on, so their neighbours' counts and shares take in part of that weight.", "The empty d shell of Ca is projected on for the shares, and not for the counts.", "The d shell of Ca is wide enough to take in part of the neighbours' states, so its weight at the Fermi level can be too high.", "The remaining notes are on the crystal's structure and ground state.", "Without a U, r²SCAN can turn an insulating oxide or halide with moments into a metal.", "r²SCAN can give a metal moments that are too large, or that the real one lacks, and can choose the wrong order."], "caution": "The crystal's structure or ground state is in some doubt; see the notes after the results.", "values": {"filled_shells": {"Cu 3d": {"electrons_per_atom": 9.2, "centre_eV": -3.28, "lower_mark_eV": -5.7, "upper_mark_eV": -1.8}, "O 2p": {"electrons_per_atom": 5.1, "centre_eV": -3.93, "lower_mark_eV": -6.4, "upper_mark_eV": -1.2}}, "states_at_the_fermi_level_per_eV_per_atom": 0.16, "mean_states_per_eV_per_atom_in_ranges_from_the_fermi_level": {"−1.5 to 0 eV": 0.48, "−0.3 to 0 eV": 0.23, "0 to 0.3 eV": 0.28, "0 to 1.5 eV": 0.3}, "shares_at_the_fermi_level_percent": {"O 2p": 47, "Cu 3d": 44, "Ca 3d": 1, "the rest": 8}, "states_at_the_fermi_level_per_eV_per_atom_of_its_element": {"Ca 3d": 0.014, "Cu 3d": 0.18, "O 2p": 0.15}}, "structure": {"cell": {"a": 9.156}, "sites": [["Ca", "4a", 0, 0, 0], ["Cu", "24d", 0, 0.25, 0.25], ["O", "32f", 0.1458, 0.1458, 0.1458]], "relaxed_in": "r²SCAN", "starting_structure": "a calculated one from the Materials Project"}, "ground_state": {"method": "r²SCAN", "program": "our DFT code", "energy_above_hull_meV_per_atom": 78, "magnetic_order": "ferrimagnetic", "kind_of_order_is_decided_in_this_method": false}, "notes_on_the_results": {"notes": ["Within 1.5 eV of the Fermi level the density of states, per eV and atom and averaged over about 0.1 eV, is highest (1.12) at the lower end of that range. Within 1.5 eV of the Fermi level it is lowest (0.15) at −0.05 eV.", "The remaining notes are on the crystal's structure and ground state.", "The magnetic order is undecided, since the lowest states are too close to rank with confidence.", "In its magnetic order, a distortion strains the crystal by up to 0.5% and shifts atoms by up to 0.03 Å, which is averaged out in the structure that is given."]}, "run_times": {"this_property": ["Our DFT code, r²SCAN single point with density of states, 2 runs (15 atoms, 7×7×7 k-mesh, 13×13×13 k-mesh for the density of states, spin-polarised): 80 s to 1.8 min each on 16 vCPUs (AMD EPYC).", "Of these, the runs added for the analysis of the shells (methods run: r²SCAN) used 28 vCPU-minutes.", "Of these, the runs added for the analysis of the Fermi level (methods run: r²SCAN) used 21 vCPU-minutes.", "A calculation may also rest on runs that weren't added for it."]}}